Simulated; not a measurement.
{"formula": "Mn3O4", "space_group": "Pbcm", "property": "electronic permittivity and Born charges", "method": {"name": "HSE06 perturbation theory, with the ions held, on the structure from r²SCAN+U (U = 1.7 eV on Mn), in its magnetic order", "program": "dft", "known_error": "In our tests of HSE06 on 15 magnetic insulators, beside four in which it gave no value or didn't finish, the electronic permittivity was typically 6% from the measured one, and no crystal's mean error was much over 10%, except in two compounds of Eu, whose values were 20 and 51% too high."}, "notes": ["The indices and the reflectance, at normal incidence, hold well below the gap and above the vibrations, and the polarisability is by Clausius and Mossotti's relation. A single permittivity is a mean over directions, and the single index and the reflectance follow from the mean electronic permittivity. The principal indices are listed lowest first, and the birefringence is their spread.", "Tensors have x along a and y in the plane of a and b, and a Born tensor is that of the atom at its site's listed position, with a row for each direction of the field. An element's sites are numbered in the structure's order.", "The structure's stability wasn't tested in HSE06.", "The remaining notes are on the crystal's structure and ground state.", "The measured crystal that matches it was made under high pressure, and may be only metastable at normal pressure.", "A real form can lie above another if it is made at high pressure or temperature. DFT can also misrank two forms, as r²SCAN puts rutile above anatase, and hcp Co above bcc.", "In our tests on oxides of divalent Mn or Ni, the gap in r²SCAN with a U was mostly too narrow, by up to 1.8 eV.", "r²SCAN+U can choose the wrong magnetic order, or give one to a crystal that really has none."], "caution": "Some of these results are doubtful; see the notes after them.", "values": {"electronic_permittivity": 5.7, "refractive_index": 2.39, "principal_refractive_indices": [2.315, 2.372, 2.471], "birefringence": 0.155, "reflectance_below_the_gap": 0.168, "electronic_polarisability_Å3_per_formula_unit": 10.4, "electronic_permittivity_tensor": [[5.36, 0, 0], [0, 6.1, 0], [0, 0, 5.62]], "born_charges_e": [{"site": "Mn1", "mean": 2.64, "tensor": [[2.64, -0.13, 0], [-0.03, 2.61, 0], [0, 0, 2.68]]}, {"site": "Mn2", "mean": 3.3, "tensor": [[2.97, 0.04, -0.05], [-0.67, 3.64, 0.5], [0.15, 0.63, 3.28]]}, {"site": "O1", "mean": -2.46, "tensor": [[-2.66, 0, 0], [0, -3.03, -0.7], [0, -0.62, -1.7]]}, {"site": "O2", "mean": -2.35, "tensor": [[-1.48, 0.34, 0], [0.13, -2.03, 0], [0, 0, -3.52]]}, {"site": "O3", "mean": -2.21, "tensor": [[-2.22, -0.14, -0.13], [0.29, -2.42, 0.21], [-0.04, 0.01, -2.0]]}]}, "measured": ["Measured on Mn3O4 (I41/amd): refractive index 2.46.", "Measured on Mn3O4 (tetragonal, I41/amd): refractive index 2.46 (293 K).", "Measured on Mn3O4 (hausmannite, I41/amd): size of the birefringence 0.31 (at 589 nm).", "Measured on Mn3O4 (hausmannite, I41/amd): size of the birefringence 0.31 (at 589 nm, uniaxial negative)."], "structure": {"cell": {"a": 3.026, "b": 9.818, "c": 9.613}, "sites": [["Mn", "4d", 0.1918, 0.1437, 0.25], ["Mn", "8e", 0.2952, 0.6156, 0.5694], ["O", "4c", 0.125, 0.25, 0], ["O", "4d", 0.3049, 0.7989, 0.25], ["O", "8e", 0.2966, 0.5297, 0.1117]], "relaxed_in": "r²SCAN+U (U = 1.7 eV on Mn)", "starting_structure": "a measured one from the Crystallography Open Database"}, "ground_state": {"method": "r²SCAN+U", "program": "dft", "energy_above_hull_meV_per_atom": 42, "magnetic_order": "antiferromagnetic"}, "notes_on_the_results": {"notes": ["Where the gap without exact exchange is narrow or closed, as it is here, HSE06's electronic permittivity can be far off.", "The remaining notes are on the crystal's structure and ground state.", "The crystal lies 42 meV per atom above another structure of this formula, a measured one (COD 9001963) in space group I4_1/amd."]}, "run_times": {"this_property": ["HSE06 single point (56 atoms, 16 k-points, spin-polarised): 1.9 h on 16 vCPUs (AMD EPYC).", "HSE06 DFPT permittivity and Born charges with their ground state (56 atoms, 16 k-points, further k-points of its own for the field's response, spin-polarised): 25 min on 32 vCPUs (AMD EPYC).", "Together these used 43 vCPU-hours."]}}